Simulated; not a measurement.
{"formula": "Sr2YGaTe5", "space_group": "Cmc2_1", "property": "electric field gradients and quadrupole couplings", "method": {"name": "r²SCAN+rVV10", "program": "dft", "known_error": "In our tests on 74 crystals, 83 quadrupole couplings of various elements lay typically 10% from the measured ones, and within 25% four times in five, though small ones can be far off."}, "notes": ["The gradients are for atoms at rest. Vzz is the tensor's principal value of largest size. A coupling is the size of eQVzz/h, for the isotope's tabulated quadrupole moment Q (Stone, IAEA, INDC(NDS)-0833, 2021). A site's number counts its element's sites in the structure's order.", "Spin–orbit coupling is left out, which can move the gradients at and beside Te. In our tests it moved some heavy elements' by next to nothing, and Bi's in Bi₂Se₃ by over half.", "The remaining notes are on the crystal's structure and ground state.", "Without spin–orbit coupling, a narrow gap in r²SCAN+rVV10 of a compound of Sb, Te, Hg or Tl can be too wide as well as too narrow.", "With spin–orbit coupling a gap in r²SCAN+rVV10 is usually too narrow, so it needn't be nearer the real one than the gap without."], "caution": "Some of these results are doubtful; see the notes after them.", "values": {"sites": {"Sr1": {"Vzz_1e21_V_per_m2": 2.01, "asymmetry": 0.43, "isotope": "87Sr", "quadrupole_coupling_size_MHz": 14.9, "highest_NQR_line_MHz": 2.44}, "Sr2": {"Vzz_1e21_V_per_m2": -3.01, "asymmetry": 0.99, "isotope": "87Sr", "quadrupole_coupling_size_MHz": 22.2, "highest_NQR_line_MHz": 3.39}, "Y": {"Vzz_1e21_V_per_m2": -0.99, "asymmetry": 0.8}, "Ga": {"Vzz_1e21_V_per_m2": -3.85, "asymmetry": 0.5, "Vzz_axis": "towards a neighbouring Te", "isotope": "69Ga", "quadrupole_coupling_size_MHz": 15.9, "highest_NQR_line_MHz": 8.29}, "Te1": {"Vzz_1e21_V_per_m2": -34.3, "asymmetry": 0.9}, "Te2": {"Vzz_1e21_V_per_m2": -3.51, "asymmetry": 0.01}, "Te3": {"Vzz_1e21_V_per_m2": 24.6, "asymmetry": 0.03}, "Te4": {"Vzz_1e21_V_per_m2": 5.45, "asymmetry": 0.51}, "Te5": {"Vzz_1e21_V_per_m2": 39.4, "asymmetry": 0.08}}}, "structure": {"cell": {"a": 4.355, "b": 19.865, "c": 13.715}, "sites": [["Sr", "4a", 0, 0.1194, 0], ["Sr", "4a", 0, 0.1249, 0.3582], ["Y", "4a", 0, 0.2048, 0.6582], ["Ga", "4a", 0, 0.4404, 0.2521], ["Te", "4a", 0, 0.0438, 0.6399], ["Te", "4a", 0, 0.2937, 0.0055], ["Te", "4a", 0, 0.3134, 0.319], ["Te", "4a", 0, 0.3555, 0.6774], ["Te", "4a", 0, 0.4981, 0.9167]], "relaxed_in": "r²SCAN+rVV10", "starting_structure": "a calculated one from the Alexandria database"}, "ground_state": {"method": "r²SCAN+rVV10", "program": "dft", "energy_above_hull_meV_per_atom": 9, "magnetic_order": "none"}, "notes_on_the_results": {"notes": ["By Löwdin's projections, Ga's p orbital along the axis of Vzz holds 0.66 electrons, and the two across it 0.63 each on average. These counts move charge from anions to cations, so they compare only between sites with like neighbours, and to about 0.03 electron. In our tests an imbalance of under 0.2 electron followed the gradient poorly.", "Where the asymmetry is near 1, Vzz's sign and axis say little."]}, "run_times": {"this_property": ["r²SCAN+rVV10 single point with electric field gradients (18 atoms, 80 k-points): 25 s on 16 vCPUs (AMD EPYC).", "r²SCAN+rVV10 single point (18 atoms, 80 k-points): 38 s on 16 vCPUs (AMD EPYC).", "Together these used 17 vCPU-minutes."]}}